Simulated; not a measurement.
{"formula": "SiC", "space_group": "P6_3mc", "property": "core-level shift in X-ray photoemission", "of": {"line": "Si 2p", "reference": "silicon, in space group 227"}, "method": {"name": "r²SCAN without spin–orbit coupling, with a core electron taken out of one atom in a supercell of 108 atoms, and the valence electrons relaxed (ΔSCF). Our own script subtracts the reference crystal's result", "program": "VASP 6.6.1, with our DFT code and pydefect 0.10.1 for a charged supercell's images", "known_error": "In our tests on 31 lines of mostly covalent crystals with a gap and no oxygen or halogen, it missed the measured shifts by 0.3 eV on average, usually too high, and by about 0.9 in diamond, AlN and ZnS, while in ionic oxides most shifts were about 1 eV too high."}, "notes": ["The hole leaves the supercell charged. The screening part includes a correction of +0.27 eV for its periodic images, with the electrons' permittivity of 6.5 to 6.7 that our DFT code gives in r²SCAN.", "Counted from the valence band's top, as the known error's measurements of such crystals are too, a shift tells as much of that top as of the atom's charge. Counted from the Fermi level, as most spectra are, the line would lie higher by up to that top's real distance from the conduction band. The top is r²SCAN's, whose error differs between kinds of state, so a small shift between two crystals with unlike tops may be the functional's.", "The reference is counted from its valence band's top, so the shift is higher than it would be from its Fermi level, by up to its gap. The reference's hole is corrected for its periodic images, and that is subtracted with it.", "The sites of Si are numbered as the structure lists them, and a value without a site is the mean over its atoms.", "A positive shift is a higher binding energy than the reference's. The initial-state part is from the level's depth in the ground state, and the screening part is positive where the hole is screened less well than in the reference. Satellites, vibrations and surfaces are left out.", "The level's depth is from the crystal's own cell, and the screening part from two runs of the supercell with the same settings, with the hole and without. There the hole's atom is a species of its own, and the others may have softer PAW files.", "The reference was calculated at its measured structure.", "The remaining notes are on the crystal's structure and ground state.", "The gap in r²SCAN is typically 20 to 30% too narrow, by our tests."], "caution": "The crystal's structure or ground state is in some doubt; see the notes after the results.", "structure": {"cell": {"a": 3.078, "c": 15.106}, "sites": [["Si", "2a", 0, 0, 0], ["Si", "2b", "1/3", "2/3", 0.1668], ["Si", "2b", "1/3", "2/3", 0.8333], ["C", "2a", 0, 0, 0.3746], ["C", "2b", "1/3", "2/3", 0.0418], ["C", "2b", "1/3", "2/3", 0.7083]], "relaxed_in": "r²SCAN", "starting_structure": "a measured one from the Crystallography Open Database"}, "values": {"binding_energy_from_the_valence_band_top_eV": 99.12, "binding_energy_shift_eV": 0.33, "initial_state_part_eV": -0.49, "screening_part_eV": 0.82, "binding_energy_from_the_valence_band_top_by_site_eV": {"Si1": 99.15, "Si2": 99.1, "Si3": 99.09}, "binding_energy_shift_by_site_eV": {"Si1": 0.36, "Si2": 0.31, "Si3": 0.3}, "initial_state_part_by_site_eV": {"Si1": -0.45, "Si2": -0.5, "Si3": -0.52}, "screening_part_by_site_eV": {"Si1": 0.82, "Si2": 0.82, "Si3": 0.82}, "counted_from": "the valence band's top", "reference_counted_from": "the valence band's top"}, "ground_state": {"method": "r²SCAN", "program": "our DFT code", "energy_above_hull_meV_per_atom": 0, "magnetic_order": "none"}, "notes_on_the_results": {"notes": ["The remaining notes are on the crystal's structure and ground state.", "One structure of this formula that might lie lower, SiC (a second form in space group R3m, with 98 atoms in its primitive cell), went uncalculated, so the energy above the hull may be too low."]}, "run_times": {"this_property": ["Our DFT code, r²SCAN DFPT permittivity and Born charges with their ground state (12 atoms, 200 k-points, 200-point k-mesh for the density and further k-points of its own for the field's response): 7 s on 16 vCPUs (AMD EPYC).", "Our DFT code, r²SCAN DFPT permittivity and Born charges with their ground state (2 atoms, 9×9×9 k-mesh, 9×9×9 k-mesh for the density and further k-points of its own for the field's response): 3 s on 4 vCPUs (AMD EPYC).", "pydefect, image-charge correction, 2 runs: 1 to 2 s each on 4 vCPUs.", "Its runs, timed or not, include those on its reference."]}}